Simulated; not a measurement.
{"formula": "V2Pd6Pt", "space_group": "C2/m", "property": "magnetic ground state among collinear orders", "method": {"name": "r²SCAN", "program": "dft", "known_error": "On metals of V to Ni other than oxides and halides in our tests, it told rightly whether a magnet has a net moment or is an antiferromagnet in 82 of 96, made strong magnets' net moments 14% too large on average, and gave moments to 13 of 22 that have no magnetic order. Its competing phases and elements may have used any of our builds. Put on one zero, their energies agreed within 0.13 meV per atom in nine of ten, but about one magnetic run in fifty ended in another state."}, "notes": ["The moments are spins alone, and a site's is that within a sphere whose radius is about 0.4 of its atom's shortest bond.", "The values with spin–orbit coupling rest on a further run, with no atom moved and the spins started along c. All the others leave it out.", "Plain r²SCAN's moments in the antiferromagnetic metals that we tested were about right where the measured ones are large, but 1 to 2 μB too high where those are about 2 μB or less. Plain r²SCAN also gives moments, small or large, to many metals that have no magnetic order."], "caution": "Some of these results are doubtful; see the notes after them.", "structure": {"cell": {"a": 11.748, "b": 3.818, "c": 6.183, "beta": 108.33}, "sites": [["V", "4i", 0.4426, 0, 0.6725], ["Pd", "4i", 0.1051, 0, 0.6625], ["Pd", "4i", 0.2187, 0, 0.3375], ["Pd", "4i", 0.3345, 0, -0.0006], ["Pt", "2a", 0, 0, 0]], "relaxed_in": "r²SCAN", "starting_structure": "a calculated one from the Alexandria database"}, "values": {"magnetic_order": "antiferromagnetic", "kind_of_order_is_decided_in_this_method": true, "net_moment_μB_per_formula_unit": 0.0, "site_moments_μB": {"V": [1.6, -1.6]}, "with_spin_orbit": {"sizes_of_spin_moments_μB": {"V": 1.59}}, "without_it_on_the_same_k_points": {"sizes_of_spin_moments_μB": {"V": 1.59}}, "list_of_orders": [{"order": "the ground state's order (spins opposed in none of the V–V pairs at 2.88 Å, all at 3.82 Å and all at 3.85 Å)", "energy_meV_per_magnetic_atom": -52}, {"order": "spins opposed in all of the V–V pairs at 2.88 Å, all at 3.82 Å and all at 3.85 Å", "energy_meV_per_magnetic_atom": -33}, {"order": "spins opposed in all of the V–V pairs at 2.88 Å, all at 3.82 Å and none at 3.85 Å", "energy_meV_per_magnetic_atom": -18.4}, {"order": "spins opposed in none of the V–V pairs at 2.88 Å, all at 3.82 Å and none at 3.85 Å", "energy_meV_per_magnetic_atom": -8.9}, {"order": "parallel spins", "energy_meV_per_magnetic_atom": 0}]}, "ground_state": {"method": "r²SCAN", "program": "dft", "energy_above_hull_meV_per_atom": 26}, "notes_on_the_results": {"notes": ["By their coarse meshes of k-points, the list's energies can be several meV off.", "Spins are parallel out to 2.86 Å, and opposed in all of the V–V pairs at 3.82 Å and in all at 3.85 Å. The spins form (1 1 −1) layers 1.5 to 1.7 Å apart, two up and two down.", "This is the lowest state found from 13 collinear starts. The list's distances and energies, per V, are from rougher runs with fewer k-points, on the structure relaxed from parallel spins. With the two compared states relaxed and with the full k-points, this state lies 53 meV per V below parallel spins. The list leaves out further states, from −5.2 up."]}}